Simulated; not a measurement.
{"subject": "A step of wet etching: the Zn–Se bond of Zn(OH)(H₂O)₂–SeH, attacked in water by OH⁻, with 3 further water molecules", "context": "The cluster is a free molecule that stands for one site of ZnSe, with no lattice to hold it. A metal starts with at most four neighbours here, fewer than it has in many solids, and so may react far more easily than its film. Its levels include its uptake of water, which is taken to be fast, so they aren't like for like with a nonmetal's. It can take up only the case's own few waters, which it shares with any second metal, so it may still have too few. The etchant is met in TMAH, KOH and ammonia baths. Clusters and etchants are crossed systematically, so this needn't be a workable etch, and one step's rate isn't a film's etch rate.", "cluster_smiles": "[OH][Zn:1](<-[OH2])(<-[OH2])[SeH:2]", "etchant_smiles": "[OH-:3]", "numbered_atoms": "1 is the centre, 2 leaves it, and 3 or an atom like it attacks. Protons on N, O, S and halogens are free to move, so the names are of the starting forms.", "total_charge": -1, "method": {"search": "A learned potential (OrbMol-v2), with a correction for the solvent that we fitted to DFT, searched at random for the complexes, intermediates and saddles, with protons passing directly or by way of the other molecules. It kept only paths on which the named etchant breaks the named bond, though a water may bind the centre too, and which leave the cluster's other bonds whole. So an attack by another of the molecules, on another bond or on a capping group may be faster. Most of that search ran on a quicker network that we taught to copy the potential, which then refined the lowest. A second search tried more of the waters on each metal, and other ways of sharing them and their protons, at the minima and saddles of the likelier paths, and a third did so again at those that then seemed to decide the barrier. DFT converged those that seemed clearly lower, and ωB97M-V chose among them. B3LYP-D4 binds each of a metal's ligands about 10 kJ/mol more weakly than ωB97M-V. That, and its liking for H₃O⁺, were then allowed for in choosing those forms, the paths and the side wells. All structures are closed shells, so no path by way of radicals, or of the solid's own electrons and holes, was searched.", "structures_and_vibrations": "B3LYP-D4 in PySCF, in a C-PCM continuum of water with SMD's radii (but at least 2 Å for metals), then converged the lowest candidates, followed each saddle downhill to both its ends by relaxations in short steps, and gave the vibrations, by differences of its forces. Its basis is def2-SVP on H to F, and def2-TZVP on heavier atoms without the main groups' f functions, with diffuse functions on N, chalcogens and halogens. Every structure, vibration and energy here is from DFT or beyond. ", "energies": "Final energies are single points by PySCF, in the def2-TZVPD basis with density fitting, in SMD's continuum of water at 25 °C, with SMD18's radii for Br and I and at least 2 Å for each metal. Elements past Kr have def2's scalar-relativistic core potentials, and there is no other relativity, no spin–orbit coupling and no counterpoise correction. The second continuum is C-PCM, with 1.2 times the van der Waals radii (1.32 Å for H, and at least 2.4 Å for metals) and no surface tensions. The values in a vacuum are on the same structures. There most ions with two or more negative charges don't bind their last electrons, which only the basis holds in. CCSD(T) is a composite estimate of its basis limit in a vacuum, with ωB97M-V's solvation energy added: Hartree–Fock in quadruple zeta, MP2's correlation extrapolated from triple and quadruple zeta (both by PySCF), and Psi4's DLPNO-CCSD(T) less its local MP2 in triple zeta, with its normal cut-offs, but for a tight one on pairs and looser ones on triples. The bases are jun-cc-pV(n+d)Z for H, B to F and Al to Cl, cc-pwCVnZ for the d block, and aug-cc-pwCVnZ less its highest diffuse shell for the heavier p block, with core potentials from Cu on. The d block's outer cores and the heavier p block's d shells are correlated, and other cores are frozen. On 14 small reactions of ours, the local approximation was 0.014 eV (0.6% of their mean size) from canonical CCSD(T) on average, and at most 0.04 eV (3%), and bound every complex a little too weakly.", "charges_and_bond_orders": "Charges, Wiberg's bond orders (both in intrinsic atomic orbitals) and frontier levels are ωB97M-V's in SMD. Atoms are numbered by their lines in that point's own structure, and angles are in degrees.", "free_energies": "A free energy adds to each method's energy the zero-point and thermal terms of a rigid rotor and harmonic oscillator, with Grimme's free-rotor entropy for soft modes, at 1 mol/L. Each state is the lowest arrangement that was found for it, with no symmetry number or entropy of conformers, so values are for one bond. Changes of conformer and of hydrogen bonds, the moves of protons away from an intermediate's centre or within the reactants' and products' complexes, and a metal's uptake of water are all taken to be fast.", "barriers_and_rates": "The barrier is the largest rise in free energy along the path, from the separate reactants, their complex, or any intermediate that is reached before that rise's top. B3LYP-D4, with estimated thermal terms, judges which minima off the path are so reached. But where such a minimum seemed deep enough to raise the barrier, and its way in lay within about 30 kJ/mol of that top, ωB97M-V at 25 °C settles it for all methods. Every method's barrier is along the path that is lowest by ωB97M-V, which needn't be its own lowest. Rates are Eyring's, with no tunnelling or recrossing. The continuum is that of pure water at 25 °C at every temperature, which is a rough stand-in for a hot or concentrated bath, and its own entropy is counted in the energy. Bringing molecules together costs a gas's entropy here, so a barrier from the separate reactants probably grows too fast with temperature, by roughly 15 kJ/mol in 100 K, and these rates give no reliable activation energy."}, "known_errors": "These calculations missed their check against measurements, in every method. On 31 measured rates of molecules in water, ωB97M-V's barriers are 13 kJ/mol (17%) off on average, which is over a hundredfold in rate. It orders 49 of 53 clearly different pairs of molecules' rates rightly, but its differences are about as far off as the measured ones are large. Against 19 etch rates of Si, Ge and their compounds, each taken as one site's barrier, it's 27 kJ/mol (30%) off, and orders only 16 of 21 clear pairs rightly, so it doesn't predict selectivities. Its 22 activation energies are 30 kJ/mol (51%) too low on average. No molecule tested an oxidation, fluoride's attack on Si, or any bond of Si or Ge but Si–O, and nothing tested HfO₂, ZrO₂, a low-k film or any III–V compound but AlN. For metals, ωB97M-V's barriers are 15 kJ/mol (29%) too low on average for eight exchanges on dissolved Al and Ga. Against nine etch rates of metals' oxides they are 44 (54%) too low, and order only 8 of 14 clear pairs rightly. Water's own path also runs in such a bath, so a barrier above water's doesn't mean that this etchant slows the step. In our own tests, three new searches in place of the one, with an earlier and less thorough way of following them up, moved 102 barriers by 4 kJ/mol (6%) on average, 13 of them by over 10, and by at most 26. Converging and vibrating the structures again in a triple-zeta basis on every atom moved 21 smaller cases' barriers by 1.2 kJ/mol (1.4%) on average, and by at most 4. The forces leave out the grid's response. Adding it, on a finer grid, moved 34 structures' free energies by 0.3 kJ/mol on average (0.4% of a typical barrier), and by at most 3.", "separate_reactants": {"about": "The zero of every level is the cluster alone at 1 mol/L, and the etchant together with its waters at 1 mol/L, each in the continuum. Its metal has taken up no more water there, so the other levels include any that it then binds.", "cluster": {"centre": "Zn2", "centre's_charge": 1.45, "centre's_neighbours": [{"atoms": "Zn2–Se5", "group": "SeH, which leaves", "length_ang": 2.398, "bond_order": 0.39, "charge": -0.79}, {"atoms": "Zn2–O1", "group": "OH", "length_ang": 1.905, "bond_order": 0.23, "charge": -1.22, "hydrogen_bonds_accepted": 0, "angle_from_the_leaving_atom": 133}, {"atoms": "Zn2–O3", "group": "OH₂", "length_ang": 2.131, "bond_order": 0.09, "charge": -0.81, "hydrogen_bonds_accepted": 0, "angle_from_the_leaving_atom": 108}, {"atoms": "Zn2–O4", "group": "OH₂", "length_ang": 2.133, "bond_order": 0.09, "charge": -0.81, "hydrogen_bonds_accepted": 0, "angle_from_the_leaving_atom": 113}], "highest_filled_eV": -8.636, "lowest_empty_eV": 0.662, "imaginary_modes_counted_as_real_per_cm": ["38i"]}, "etchant_with_its_waters": {"molecules": "OH⁻ + 3 H₂O", "highest_filled_eV": -9.85}}, "mechanism": "hydrolysis, in which the metal's uptake of water isn't counted as a step of its own", "lowest_path_found": [{"point": "the reactants' complex", "molecules": "SeZnH₅O₃⁻ + 4 H₂O", "free_energy_at_25_C_kJ_per_mol": {"ωB97M-V": -28.5, "PBE0-D3(BJ)": -34.3, "r²SCAN-D4": -39.6, "LC-ωPBE-D3(BJ)": -24.9, "ωB97M-V in C-PCM": -50.5}, "energy_without_thermal_terms_by_ωB97M-V_kJ_per_mol": -114.1, "centre": "Zn2", "centre's_charge": 1.46, "centre's_neighbours": [{"atoms": "Zn2–Se5", "group": "SeH, which leaves", "length_ang": 2.446, "bond_order": 0.33, "charge": -0.83}, {"atoms": "Zn2–O1", "group": "OH", "length_ang": 1.976, "bond_order": 0.18, "charge": -1.03, "hydrogen_bonds_accepted": 2, "angle_from_the_leaving_atom": 115}, {"atoms": "Zn2–O6", "group": "OH", "length_ang": 1.958, "bond_order": 0.19, "charge": -1.13, "hydrogen_bonds_accepted": 1, "angle_from_the_leaving_atom": 118}, {"atoms": "Zn2–O8", "group": "OH₂", "length_ang": 2.13, "bond_order": 0.1, "charge": -0.85, "hydrogen_bonds_accepted": 0, "angle_from_the_leaving_atom": 109}]}, {"point": "saddle 1", "what": "Between the two ends of its descents, Zn2–O4 forms and Zn2–Se5 breaks.", "unstable_mode_per_cm": "40i", "that_mode_mostly_changes": ["Zn2–Se5"], "free_energy_at_25_C_kJ_per_mol": {"ωB97M-V": 12.5, "PBE0-D3(BJ)": 12.5, "r²SCAN-D4": 5.1, "LC-ωPBE-D3(BJ)": 20.5, "ωB97M-V in C-PCM": -9.4}, "energy_without_thermal_terms_by_ωB97M-V_kJ_per_mol": -68.9, "centre": "Zn2", "centre's_charge": 1.52, "centre's_neighbours": [{"atoms": "Zn2–Se5", "group": "SeH, which leaves", "length_ang": 3.471, "bond_order": 0.04, "charge": -0.92}, {"atoms": "Zn2–O1", "group": "OH", "length_ang": 1.92, "bond_order": 0.25, "charge": -1.11, "hydrogen_bonds_accepted": 1, "angle_from_the_leaving_atom": 86}, {"atoms": "Zn2–O3", "group": "OH", "length_ang": 1.952, "bond_order": 0.21, "charge": -1.04, "hydrogen_bonds_accepted": 2, "angle_from_the_leaving_atom": 92}, {"atoms": "Zn2–O4", "group": "OH₂", "length_ang": 2.128, "bond_order": 0.1, "charge": -0.86, "hydrogen_bonds_accepted": 0, "angle_from_the_leaving_atom": 162}, {"atoms": "Zn2–O8", "group": "OH₂", "length_ang": 2.095, "bond_order": 0.12, "charge": -0.84, "hydrogen_bonds_accepted": 0, "angle_from_the_leaving_atom": 67}]}, {"point": "the products' complex", "molecules": "ZnH₆O₄ + SeH⁻ + 3 H₂O", "free_energy_at_25_C_kJ_per_mol": {"ωB97M-V": 4.4, "PBE0-D3(BJ)": 2.4, "r²SCAN-D4": -3.4, "LC-ωPBE-D3(BJ)": 12.4, "ωB97M-V in C-PCM": -12.7}, "energy_without_thermal_terms_by_ωB97M-V_kJ_per_mol": -81.4, "centre": "Zn2", "centre's_charge": 1.54, "centre's_neighbours": [{"atoms": "Zn2–Se5", "group": "SeH, which leaves", "length_ang": 4.481, "bond_order": 0, "charge": -0.85}, {"atoms": "Zn2–O1", "group": "OH", "length_ang": 1.92, "bond_order": 0.24, "charge": -1.12, "hydrogen_bonds_accepted": 1}, {"atoms": "Zn2–O3", "group": "OH", "length_ang": 1.926, "bond_order": 0.24, "charge": -1.11, "hydrogen_bonds_accepted": 1}, {"atoms": "Zn2–O4", "group": "OH₂", "length_ang": 2.1, "bond_order": 0.11, "charge": -0.84, "hydrogen_bonds_accepted": 0}, {"atoms": "Zn2–O9", "group": "OH₂", "length_ang": 2.094, "bond_order": 0.11, "charge": -0.85, "hydrogen_bonds_accepted": 0}]}], "barrier": {"at_25_C_kJ_per_mol": {"ωB97M-V": 41.0, "PBE0-D3(BJ)": 46.8, "r²SCAN-D4": 44.7, "LC-ωPBE-D3(BJ)": 45.5, "ωB97M-V in C-PCM": 41.1}, "range_over_the_methods_kJ_per_mol": 5.8, "that_range_as_percent_of_ωB97M-V's_barrier": 14, "by_ωB97M-V_it_runs": "from the reactants' complex to saddle 1", "its_parts_by_ωB97M-V_kJ_per_mol": {"energy_in_a_vacuum": 60.6, "the_continuum": -15.3, "zero_point_energy": -2.8, "thermal_enthalpy": 0.2, "minus_T_times_entropy": -1.7}, "the_same_rise_by_the_structures'_B3LYP-D4_kJ_per_mol": 48.8}, "rates": [{"celsius": 25, "barrier_by_ωB97M-V_kJ_per_mol": 41.0, "log10_of_the_rate_per_second_with_1_mol_per_L_of_etchant": {"ωB97M-V": 5.6, "PBE0-D3(BJ)": 4.6, "r²SCAN-D4": 5.0, "LC-ωPBE-D3(BJ)": 4.8, "ωB97M-V in C-PCM": 5.6}}, {"celsius": 80, "barrier_by_ωB97M-V_kJ_per_mol": 40.7, "log10_of_the_rate_per_second_with_1_mol_per_L_of_etchant": {"ωB97M-V": 6.9, "PBE0-D3(BJ)": 6.0, "r²SCAN-D4": 6.3, "LC-ωPBE-D3(BJ)": 6.2, "ωB97M-V in C-PCM": 6.8}}], "net_reaction": {"about": "That bond's reaction with the neutral reagent, between separate molecules in the continuum with no explicit water, each at 1 mol/L but for water, which is pure. Against eight measured equilibria, ωB97M-V's net reactions are 28 kJ/mol (109%) too favourable for the four in which HF replaces a borate's OH, and 6 (47%) off on average for the rest.", "smiles": "O + [OH][Zn](<-[OH2])(<-[OH2])[SeH] >> [OH][Zn]([OH])(<-[OH2])<-[OH2] + [SeH2]", "free_energy_at_25_C_kJ_per_mol": {"ωB97M-V": 62.9, "PBE0-D3(BJ)": 70.3, "r²SCAN-D4": 62.8, "LC-ωPBE-D3(BJ)": 65.1, "CCSD(T)": 62.0, "ωB97M-V in C-PCM": 69.5}, "energy_without_thermal_terms_by_ωB97M-V_kJ_per_mol": 84.9}, "starts_in_the_search": 9849, "series": ["Zn(OH)(H₂O)₂ bound to a chalcogen, in which what changes is the group that leaves", "Zn(OH)(H₂O)₂–SeH with each etchant"], "structures_ang": {"the separate cluster": ["O 2.259 0.227 -0.481", "Zn 0.354 0.201 -0.507", "O -0.163 -1.803 -0.001", "O -0.027 0.871 1.482", "Se -1.268 1.005 -2.080", "H 2.617 0.346 -1.372", "H 0.224 -2.115 0.835", "H -1.119 -1.958 0.085", "H 0.487 1.660 1.720", "H -0.955 1.113 1.643", "H -2.409 0.454 -1.324"], "the reactants' complex": ["O -0.524 0.899 -0.948", "Zn 1.416 0.559 -0.778", "O -0.374 -2.359 0.841", "O -1.779 1.522 1.293", "Se 2.803 1.495 -2.562", "O 2.066 0.672 1.065", "O -2.086 -1.228 -0.996", "O 1.522 -1.567 -0.860", "O 0.052 -0.228 2.518", "H -0.698 1.499 -1.687", "H -0.253 -1.636 1.510", "H -1.102 -2.033 0.259", "H 1.298 -1.917 -1.736", "H -1.300 1.364 0.422", "H 1.679 1.720 -3.487", "H 2.297 1.583 1.294", "H -2.952 -0.935 -0.676", "H -1.518 -0.395 -1.023", "H -1.569 2.436 1.537", "H 0.841 -1.950 -0.231", "H 0.851 0.129 2.016", "H -0.670 0.373 2.228"], "saddle 1": ["O 0.038 2.394 0.557", "Zn -0.277 0.555 0.103", "O -0.033 -0.446 -1.555", "O 1.348 -0.335 1.150", "Se -3.477 1.548 -0.802", "O 2.479 -1.200 -1.201", "O 1.991 2.072 2.286", "O -1.785 -0.512 1.091", "O -1.470 -2.527 -0.729", "H -0.793 2.862 0.723", "H -0.359 0.024 -2.336", "H 2.539 -2.162 -1.305", "H 1.956 -0.685 0.454", "H 1.810 0.414 1.600", "H -3.407 0.520 -1.857", "H 1.549 -0.959 -1.490", "H 1.238 2.340 1.674", "H 2.769 2.552 1.964", "H -2.566 -0.020 0.730", "H -1.789 -1.375 0.600", "H -0.856 -3.240 -0.495", "H -0.903 -1.822 -1.162"], "the products' complex": ["O 1.409 -2.383 -0.985", "Zn 1.002 -0.509 -1.057", "O 1.608 1.035 -2.037", "O 1.163 0.293 0.878", "Se -1.420 -0.689 2.708", "O -0.929 -3.011 0.170", "O 0.575 2.727 -0.321", "O -1.900 1.543 0.156", "O -1.079 -0.620 -1.265", "H 2.237 -2.551 -0.513", "H -0.920 -2.591 1.052", "H 1.265 1.034 -2.943", "H 1.017 1.258 0.758", "H 0.415 -0.015 1.458", "H -0.748 -0.377 3.983", "H 0.003 -2.893 -0.175", "H 0.974 3.608 -0.309", "H 0.989 2.218 -1.088", "H -1.782 1.132 1.039", "H -1.086 2.080 0.024", "H -1.477 0.147 -0.770", "H -1.315 -1.436 -0.764"]}, "run_times": ["search by a learned potential (OrbMol-v2) plus a model of solvation, 7 runs (11 to 22 atoms): 84 to 833 s each on 16 vCPUs (AMD EPYC, Intel Xeon).", "convergence of saddles, with the descents to their ends, by B3LYP-D4 in C-PCM water, in PySCF (22 atoms): 945 s on 8 vCPUs (AMD EPYC).", "relaxation of the lowest candidates by B3LYP-D4 in C-PCM water, in PySCF, 2 runs (22 atoms): 329 to 486 s each on 8 vCPUs (AMD EPYC).", "vibrations by B3LYP-D4 in C-PCM water, in PySCF, 3 runs (22 atoms): 669 to 793 s each on 16 vCPUs (AMD EPYC, Intel Xeon).", "def2-TZVPD single points in PySCF, in four functionals in SMD water, and in ωB97M-V also in C-PCM and a vacuum, 8 runs (3 to 22 atoms): 17 to 914 s each on 4 vCPUs (AMD EPYC, Intel Xeon).", "relaxation of the lowest candidates by B3LYP-D4 in C-PCM water, in PySCF, 5 runs (3 to 11 atoms): 12 to 191 s each on 4 vCPUs (AMD EPYC).", "vibrations by B3LYP-D4 in C-PCM water, in PySCF, 5 runs (3 to 11 atoms): 7 to 327 s each on 4 vCPUs (AMD EPYC).", "search by a learned potential (OrbMol-v2) plus a model of solvation, 2 runs (3 atoms): 10 to 13 s each on 4 vCPUs (AMD EPYC)."]}